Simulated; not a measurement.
{"series": "A radical breaks one of a surface atom's bonds (the etchant: X; the surface: Ge(100)-(2×1), with one X on each dimer atom; the site: 1; the bond: to *Ge (a back bond); the atom's end groups: X₂; the atom's bonds to the solid: 2; the atom that the radical attacks: the reacting one; the earlier steps: 1 × X₂)", "what_changes": "the halogen X", "about": "These values are gathered from the members' own records, and the series may have further members that aren't given here. A pair of members is compared in the methods that have both. The methods disagree on it if two put it in opposite orders, each by more than any stated margin, and it's otherwise too close to tell if one is within that margin. Signs are counted likewise. A percentage is null where the mean size is within the margin. Agreement between methods doesn't show that they're right.", "quantities": [{"quantity": "the barrier from the lowest earlier minimum on the surface to the saddle, in eV", "methods_and_checks": ["Plane-wave PAW DFT on slabs in the DFT code, with no zero-point terms. A learned potential proposed the structures, r²SCAN+rVV10 converged them, and any other method is a single point on those. For five abstractions of H from silanes and germane by H or Br atoms in the gas, whose measured activation energies are 0.03 to 0.22 eV, r²SCAN+rVV10 and HSE06-D3(BJ) gave no barrier, and CCSD(T) on r²SCAN+rVV10's paths was 67% too low, so all missed our mark. The highest step of one atom's removal didn't predict the measured activation energies of eight whole etches of Si and SiO₂, and missed our mark. Three of those, all by halogens or their atoms, had a stage for which no path to a stable product was found, and the other five were off by 0.8 eV on average (about 80%). RPBE has no dispersion term, so can put a state that dispersion binds, as it does a large adsorbed molecule, far too high. The methods' agreement is therefore also counted without it. A value “on a cluster” is a hybrid's on the slab, corrected to the named method on a cluster that is cut from it, and so isn't independent of that hybrid's."], "agreement": {"margin": 0.03, "all methods but RPBE and ωB97M-V on a cluster": {"on_each_pair's_order": {"agree": 1, "disagree": 0}}, "all methods": {"on_each_pair's_order": {"agree": 1, "disagree": 0}}, "HSE06-D3(BJ) against r²SCAN+rVV10": {"on_each_pair's_order": {"agree": 1, "disagree": 0}, "mean_difference": 0.065, "mean_absolute_difference_as_percent_of_the_mean_size": 27.7}, "rev-vdW-DF2 against r²SCAN+rVV10": {"on_each_pair's_order": {"agree": 1, "disagree": 0}, "mean_difference": -0.065, "mean_absolute_difference_as_percent_of_the_mean_size": 27.7}, "RPBE against r²SCAN+rVV10": {"on_each_pair's_order": {"agree": 1, "disagree": 0}, "mean_difference": 0.28, "mean_absolute_difference_as_percent_of_the_mean_size": 119.1}, "ωB97M-V on a cluster against r²SCAN+rVV10": {"on_each_pair's_order": {"agree": 1, "disagree": 0}, "mean_difference": 0.215, "mean_absolute_difference_as_percent_of_the_mean_size": 91.5}}}, {"quantity": "the largest rise on the whole way from the reactants to the products, any desorption included, in eV"}, {"quantity": "the saddle's energy from the gas, in eV", "methods_and_checks": ["Plane-wave PAW DFT on slabs in the DFT code, with no zero-point terms. A learned potential proposed the structures, r²SCAN+rVV10 converged them, and any other method is a single point on those. For five abstractions of H from silanes and germane by H or Br atoms in the gas, whose measured activation energies are 0.03 to 0.22 eV, r²SCAN+rVV10 and HSE06-D3(BJ) gave no barrier, and CCSD(T) on r²SCAN+rVV10's paths was 67% too low, so all missed our mark. The highest step of one atom's removal didn't predict the measured activation energies of eight whole etches of Si and SiO₂, and missed our mark. Three of those, all by halogens or their atoms, had a stage for which no path to a stable product was found, and the other five were off by 0.8 eV on average (about 80%). RPBE has no dispersion term, so can put a state that dispersion binds, as it does a large adsorbed molecule, far too high. The methods' agreement is therefore also counted without it. A value “on a cluster” is a hybrid's on the slab, corrected to the named method on a cluster that is cut from it, and so isn't independent of that hybrid's."], "agreement": {"margin": 0.03, "all methods but RPBE and ωB97M-V on a cluster": {"on_each_pair's_order": {"agree": 0, "disagree": 0, "too_close_to_tell": 1}}, "all methods": {"on_each_pair's_order": {"agree": 0, "disagree": 0, "too_close_to_tell": 1}}, "HSE06-D3(BJ) against r²SCAN+rVV10": {"on_each_pair's_order": {"agree": 1, "disagree": 0}, "mean_difference": 0.13, "mean_absolute_difference_as_percent_of_the_mean_size": 66.7}, "rev-vdW-DF2 against r²SCAN+rVV10": {"on_each_pair's_order": {"agree": 0, "disagree": 0, "too_close_to_tell": 1}, "mean_difference": -0.18, "mean_absolute_difference_as_percent_of_the_mean_size": 92.3}, "RPBE against r²SCAN+rVV10": {"on_each_pair's_order": {"agree": 1, "disagree": 0}, "mean_difference": 0.54, "mean_absolute_difference_as_percent_of_the_mean_size": 276.9}, "ωB97M-V on a cluster against r²SCAN+rVV10": {"on_each_pair's_order": {"agree": 1, "disagree": 0}, "mean_difference": 0.335, "mean_absolute_difference_as_percent_of_the_mean_size": 171.8}}}, {"quantity": "the reaction energy, in eV", "methods_and_checks": ["Plane-wave PAW DFT on slabs in the DFT code, with no zero-point terms. A learned potential proposed the structures, r²SCAN+rVV10 converged them, and any other method is a single point on those. For five abstractions of H from silanes and germane by H or Br atoms in the gas, whose measured activation energies are 0.03 to 0.22 eV, r²SCAN+rVV10 and HSE06-D3(BJ) gave no barrier, and CCSD(T) on r²SCAN+rVV10's paths was 67% too low, so all missed our mark. The highest step of one atom's removal didn't predict the measured activation energies of eight whole etches of Si and SiO₂, and missed our mark. Three of those, all by halogens or their atoms, had a stage for which no path to a stable product was found, and the other five were off by 0.8 eV on average (about 80%). RPBE has no dispersion term, so can put a state that dispersion binds, as it does a large adsorbed molecule, far too high. The methods' agreement is therefore also counted without it. A value “on a cluster” is a hybrid's on the slab, corrected to the named method on a cluster that is cut from it, and so isn't independent of that hybrid's."], "agreement": {"margin": 0.03, "all methods but RPBE and ωB97M-V on a cluster": {"on_each_pair's_order": {"agree": 3, "disagree": 0}}, "all methods": {"on_each_pair's_order": {"agree": 3, "disagree": 0}}, "HSE06-D3(BJ) against r²SCAN+rVV10": {"on_each_pair's_order": {"agree": 3, "disagree": 0}, "mean_difference": 0.133, "mean_absolute_difference_as_percent_of_the_mean_size": 5.8}, "rev-vdW-DF2 against r²SCAN+rVV10": {"on_each_pair's_order": {"agree": 3, "disagree": 0}, "mean_difference": -0.0367, "mean_absolute_difference_as_percent_of_the_mean_size": 5.7}, "RPBE against r²SCAN+rVV10": {"on_each_pair's_order": {"agree": 3, "disagree": 0}, "mean_difference": 0.527, "mean_absolute_difference_as_percent_of_the_mean_size": 22.9}, "ωB97M-V on a cluster against r²SCAN+rVV10": {"on_each_pair's_order": {"agree": 3, "disagree": 0}, "mean_difference": 0.0667, "mean_absolute_difference_as_percent_of_the_mean_size": 2.9}}}, {"quantity": "the adsorption energy, in eV", "methods_and_checks": ["Plane-wave PAW DFT on slabs in the DFT code, with no zero-point terms. A learned potential proposed the structures, r²SCAN+rVV10 converged them, and any other method is a single point on those. For five abstractions of H from silanes and germane by H or Br atoms in the gas, whose measured activation energies are 0.03 to 0.22 eV, r²SCAN+rVV10 and HSE06-D3(BJ) gave no barrier, and CCSD(T) on r²SCAN+rVV10's paths was 67% too low, so all missed our mark. The highest step of one atom's removal didn't predict the measured activation energies of eight whole etches of Si and SiO₂, and missed our mark. Three of those, all by halogens or their atoms, had a stage for which no path to a stable product was found, and the other five were off by 0.8 eV on average (about 80%). RPBE has no dispersion term, so can put a state that dispersion binds, as it does a large adsorbed molecule, far too high. The methods' agreement is therefore also counted without it. A value “on a cluster” is a hybrid's on the slab, corrected to the named method on a cluster that is cut from it, and so isn't independent of that hybrid's."], "agreement": {"margin": 0.03, "all methods but RPBE and ωB97M-V on a cluster": {"on_each_pair's_order": {"agree": 1, "disagree": 0}}, "all methods": {"on_each_pair's_order": {"agree": 1, "disagree": 0}}, "HSE06-D3(BJ) against r²SCAN+rVV10": {"on_each_pair's_order": {"agree": 1, "disagree": 0}, "mean_difference": 0.07, "mean_absolute_difference_as_percent_of_the_mean_size": 16.3}, "rev-vdW-DF2 against r²SCAN+rVV10": {"on_each_pair's_order": {"agree": 1, "disagree": 0}, "mean_difference": -0.11, "mean_absolute_difference_as_percent_of_the_mean_size": 25.6}, "RPBE against r²SCAN+rVV10": {"on_each_pair's_order": {"agree": 1, "disagree": 0}, "mean_difference": 0.265, "mean_absolute_difference_as_percent_of_the_mean_size": 61.6}, "ωB97M-V on a cluster against r²SCAN+rVV10": {"on_each_pair's_order": {"agree": 1, "disagree": 0}, "mean_difference": 0.12, "mean_absolute_difference_as_percent_of_the_mean_size": 27.9}}}]}